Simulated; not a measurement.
{"material": "amorphous Ge₄₃As₁₇Se₄₀", "nominal_atomic_percent": {"As": 17.0, "Ge": 43.0, "Se": 40.0}, "how_its_cells_were_made": "A learned potential (a NEP) cooled 6 melts of about 100 atoms (starting temperature 1200 K) at 0.7 K/ps, under 0.3 GPa, and another, PET-MAD, annealed them. VASP, in r²SCAN+rVV10 without spin, then relaxed each glass's atoms and volume at 0 K. The melts were cooled under a load, which was chosen to bring six trial glasses near their measured densities. So fast a quench leaves more disorder than a real glass has, and the composition may really crystallise or unmix.", "cell": "Number 5 of 6. One cell's values scatter about the glass's.", "atoms_in_the_cell": {"As": 16, "Ge": 42, "Se": 39}, "structure": {"method": "A learned potential's quench, last relaxed in r²SCAN+rVV10 by our DFT code.", "cubic_cell_side_angstrom": 13.664, "positions_angstrom": {"As": [[9.99, 2.05, 4.95], [8.28, 12.58, 5.91], [12.08, 10.15, 12.01], [5.53, 3.31, 8.27], [1.69, 9.08, 10.67], [4.13, 12.74, 5.66], [5.3, 12.92, 7.88], [5.33, 9.93, 9.98], [7.6, 12.63, 11.81], [8.7, 1.21, 6.87], [1.31, 6.89, 9.54], [3.63, 1.51, 5.39], [9.79, 9.28, 12.42], [12.11, 1.28, 5.85], [6.92, 1.58, 0.21], [8.14, 5.11, 6.59]], "Ge": [[10.33, 4.17, 6.1], [9.02, 11.03, 10.73], [1.27, 12.7, 4.97], [3.65, 11.59, 9.18], [7.47, 0.64, 9.98], [6.45, 3.06, 2.15], [13.48, 7.55, 2.32], [13.09, 0.68, 11.72], [5.85, 1.85, 4.3], [6.97, 6.34, 1.88], [0.0, 11.73, 8.76], [10.89, 7.54, 4.83], [12.72, 6.51, 12.67], [10.74, 9.7, 8.17], [12.72, 9.51, 9.69], [11.84, 12.49, 12.75], [9.58, 5.06, 12.54], [3.88, 8.93, 11.7], [13.57, 0.8, 1.56], [4.53, 10.04, 4.48], [3.69, 4.69, 7.24], [12.12, 12.69, 4.82], [1.61, 11.48, 1.25], [3.11, 7.01, 7.85], [4.9, 12.31, 12.15], [6.6, 2.59, 11.41], [8.39, 6.09, 9.09], [0.05, 2.83, 4.27], [2.91, 6.74, 4.22], [5.82, 5.17, 12.43], [4.16, 1.4, 7.79], [0.23, 8.62, 12.56], [11.71, 1.71, 8.29], [9.96, 1.1, 10.03], [7.07, 6.65, 4.77], [6.31, 13.01, 4.43], [2.1, 2.07, 9.01], [5.21, 8.17, 8.27], [6.97, 2.92, 6.29], [2.2, 5.37, 11.26], [0.07, 0.61, 9.33], [9.42, 12.66, 13.47]], "Se": [[12.14, 2.49, 2.27], [8.4, 4.34, 2.52], [4.84, 0.39, 0.3], [11.59, 5.3, 4.44], [1.75, 7.71, 6.03], [11.62, 6.72, 1.11], [11.06, 6.49, 11.01], [11.62, 4.09, 8.14], [9.82, 12.35, 4.06], [8.58, 3.93, 10.5], [12.69, 8.94, 4.06], [1.86, 10.8, 3.61], [8.74, 0.51, 1.48], [2.54, 12.61, 11.0], [0.47, 4.62, 12.71], [10.86, 12.48, 10.02], [4.94, 4.68, 1.27], [8.88, 8.14, 3.81], [1.16, 1.2, 13.25], [3.69, 6.71, 12.74], [12.2, 11.17, 6.79], [1.98, 10.88, 7.63], [4.2, 4.85, 4.9], [10.99, 7.53, 7.2], [3.21, 3.22, 10.9], [4.27, 8.14, 2.89], [6.0, 6.35, 9.6], [8.44, 10.05, 8.63], [1.61, 0.93, 3.22], [6.09, 11.19, 2.92], [9.21, 10.47, 0.75], [6.53, 8.63, 6.34], [11.25, 2.19, 11.84], [1.45, 3.8, 7.5], [1.35, 8.91, 0.96], [12.69, 12.22, 1.47], [1.28, 5.74, 2.78], [4.41, 10.28, 13.58], [7.68, 6.76, 13.02]]}}, "density": {"method": "The volume that VASP's r²SCAN+rVV10 gave after the learned potential's quench.", "known_error": "It was about 4% under the measured density in 32 chalcogenide glasses and films.", "g_per_cm3": 4.77}, "thermal_conductivity": {"method": "Calculated by the harmonic theory of Allen and Feldman, in r²SCAN+rVV10 without spin, by our plane-wave PAW DFT code. That relaxed the cell's atoms again at its volume, to 0.003 eV/Å, and found its force constants by perturbation theory, at 300 eV and Γ. They were interpolated to 4×4×4 wavevectors, with the long-ranged forces of the Born charges. A mode's diffusivity sums its couplings to the others by the heat flux, and we gave that sum's delta function a Gaussian's standard deviation of 0.45 meV, which is four spacings of the lower half of the modes. The modes have Bose–Einstein statistics, and the structure is frozen at every temperature. Anharmonicity, the long free paths of sound waves, any electrons' heat and a film's interfaces are left out.", "known_error": "It usually reads low, and it failed its check on changes. For about 35 chalcogenide glasses and films at room temperature, it gave a median of about 0.75 of the measured value, and 0.6 to 1.15 for eight in ten. Most bulk selenides read about 0.7, as did Ge₂Sb₂Te₅, the best-measured film, while one laboratory's films and two Te-rich glasses mostly read high. It followed the changes among bulk Ge–Ga–Se glasses, but among like tellurides it did worse than assuming none. Other temperatures are unchecked, and many such glasses soften or crystallise below 600 K.", "at_300_k_w_per_m_k": 0.202, "along_x_y_and_z_at_300_k_w_per_m_k": [0.199, 0.207, 0.202], "by_temperature_w_per_m_k": {"100 K": 0.177, "150 K": 0.191, "200 K": 0.198, "250 K": 0.201, "300 K": 0.202, "400 K": 0.204, "500 K": 0.205, "600 K": 0.206}}, "dielectric_response": {"method": "Perturbation theory in r²SCAN+rVV10 by our DFT code, on one shifted k-point, with the ions' part from the harmonic modes at Γ. One soft mode can dominate that part in a cell.", "known_error": "These weren't checked against measurements, and defect levels in a quenched cell's gap can inflate them. In 99 chalcogenide cells the electronic constant was a median 6% above that of a method in VASP, and the static one 9%. In this cell, the program warned that the k-points may be too few for this response.", "electronic_dielectric_constant": 12.6, "static_dielectric_constant": 20.9, "mean_born_charges_e": {"As": -0.48, "Ge": 1.97, "Se": -1.92}}, "run_times": ["r²SCAN+rVV10 relaxation, perturbation theory with a field and Allen–Feldman sums in our DFT code (97 atoms): 798 s on 16 vCPUs (AMD EPYC)."]}